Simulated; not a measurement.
{"formula": "Ba2Pt6ZnGe", "space_group": "C2/m", "property": "electric field gradients and quadrupole couplings", "method": {"name": "r²SCAN", "program": "dft", "known_error": "These runs use's own PAW data, which differ from the ground state's."}, "notes": ["The gradients are for atoms at rest. Vzz is the tensor's principal value of largest size. A coupling is the size of eQVzz/h, for the isotope's tabulated quadrupole moment Q (Stone, IAEA, INDC(NDS)-0833, 2021). A site's number counts its element's sites in the structure's order.", "Spin–orbit coupling is left out, which can move the gradients at and beside Pt. In our tests it moved some heavy elements' by next to nothing, and Bi's in Bi₂Se₃ by over half."], "caution": "Some of these results are doubtful; see the notes after them.", "structure": {"cell": {"a": 12.404, "b": 5.61, "c": 8.316, "beta": 130.87}, "sites": [["Ba", "4i", 0.2609, 0, 0.816], ["Pt", "4i", 0.248, 0, 0.3823], ["Pt", "8j", 0.0279, 0.2407, 0.2903], ["Zn", "2a", 0, 0, 0], ["Ge", "2d", 0, 0.5, 0.5]], "relaxed_in": "r²SCAN", "starting_structure": "a calculated one from the Alexandria database"}, "values": {"sites": {"Ba": {"Vzz_1e21_V_per_m2": 2.89, "asymmetry": 0.93, "isotope": "137Ba", "quadrupole_coupling_size_MHz": 16.5, "highest_NQR_line_MHz": 9.36}, "Pt1": {"Vzz_1e21_V_per_m2": -24.5, "asymmetry": 0.47, "Vzz_axis": "at 26° to its shortest bond (to Ge)"}, "Pt2": {"Vzz_1e21_V_per_m2": -25.6, "asymmetry": 0.33, "Vzz_axis": "at 31° to its shortest bond (to Ge)"}, "Zn": {"Vzz_1e21_V_per_m2": -10.2, "asymmetry": 0.27, "isotope": "67Zn", "quadrupole_coupling_size_MHz": 30.1, "highest_NQR_line_MHz": 8.91}, "Ge": {"Vzz_1e21_V_per_m2": -10.7, "asymmetry": 0.59, "isotope": "73Ge", "quadrupole_coupling_size_MHz": 50.6, "highest_NQR_line_MHz": 8.19}}}, "ground_state": {"method": "r²SCAN", "program": "dft", "energy_above_hull_meV_per_atom": 63, "magnetic_order": "none"}, "notes_on_the_results": {"notes": ["By Löwdin's projections in the DFT code, Pt1's d orbitals hold 9.14 electrons, and dxy + dx²−y² − (dxz + dyz)/2 − dz² is +0.19, with z along the axis of Vzz; Pt2's d orbitals hold 9.12 electrons, and dxy + dx²−y² − (dxz + dyz)/2 − dz² is +0.18, with z along the axis of Vzz. These counts move charge from anions to cations, so they compare only between sites with like neighbours, and to about 0.03 electron. A positive imbalance makes Vzz more positive, but uneven p orbitals, which aren't counted, often outweigh it.", "The gradient at Pt1 and Pt2 is what is left of large parts that cancel.", "At Ba, Zn and Ge, a coarser mesh of k-points may change the gradient by up to a quarter, or by 0.04 × 10²¹ V/m² where it is small.", "We haven't compared a gradient at Pt1 and Pt2 with measurement, so the known error doesn't cover it.", "Where the asymmetry is near 1, Vzz's sign and axis say little."]}, "run_times": {"this_property": ["r²SCAN single point with electric field gradients (10 atoms, 2,025 k-points): 2.3 min on 16 vCPUs (Intel Xeon).", "r²SCAN single point with electric field gradients on a coarser k-mesh as a check (10 atoms, 900 k-points): 2.2 min on 4 vCPUs (Intel Xeon).", "r²SCAN single point (10 atoms, 486 k-points): 22 s on 16 vCPUs (AMD EPYC).", "Together these used 51 vCPU-minutes."]}}